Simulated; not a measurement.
{"formula": "SrMgF4", "space_group": "P2_1", "property": "relaxed structure and ground state", "method": {"name": "PBE0", "program": "dft", "in_general": "The crystal is relaxed with density functional theory in a plane-wave PAW code, using PBE0, a hybrid functional with a quarter of exact exchange, with spin. DFT starts from a learned potential's guess (PET-MAD or PET-OMat) where that lies near the starting structure, and from the starting structure too where the guess goes far. A few collinear magnetic orders are tried wherever a moment survives, and the relaxation keeps the starting symmetry unless such an order lowers it. All this is at 0 K, for perfectly ordered crystals, without zero-point energy, spin–orbit coupling, a Hubbard U or long-range dispersion forces. Here r²SCAN relaxes each crystal first and searches its magnetic orders. PBE0 then relaxes it again on a coarser k-mesh, and its energy is corrected to the usual mesh by the change that r²SCAN shows between the two. In HSE06, where we tested it, that leaves an error of about 2 meV per atom in an insulator, and up to 20 in a metal. Where both functionals give a crystal no moments and a gap of over 0.15 eV, and r²SCAN shows that the coarser mesh displaces its structure, that is corrected in the same way."}, "values": {"volume_Å3_per_atom": 13.41, "density_g_per_cm3": 3.88, "formation_energy_eV_per_atom": -3.881, "band_gap_eV": 9.81, "least_direct_gap_eV": 9.81, "magnetic_order": "none"}, "structure": {"cell": {"a": 7.558, "b": 16.916, "c": 7.817, "beta": 104.9}, "sites": [["Sr", "2a", 0.1579, 0, 0.1628], ["Sr", "2a", 0.146, 0.6698, 0.6602], ["Sr", "2a", 0.1673, 0.335, 0.6658], ["Sr", "2a", 0.1848, 0.6808, 0.1684], ["Sr", "2a", 0.2072, 0.0168, 0.6811], ["Sr", "2a", 0.2274, 0.354, 0.1818], ["Mg", "2a", 0.3277, 0.8594, 0.4568], ["Mg", "2a", 0.3296, 0.857, 0.9566], ["Mg", "2a", 0.3319, 0.1929, 0.9596], ["Mg", "2a", 0.3394, 0.1926, 0.4567], ["Mg", "2a", 0.3395, 0.5246, 0.4624], ["Mg", "2a", 0.3424, 0.5253, 0.9589], ["F", "2a", 0.0919, 0.9194, 0.8743], ["F", "2a", 0.098, 0.5847, 0.386], ["F", "2a", 0.0999, 0.9239, 0.4259], ["F", "2a", 0.0999, 0.258, 0.9254], ["F", "2a", 0.1142, 0.2599, 0.3769], ["F", "2a", 0.1111, 0.5889, 0.9154], ["F", "2a", 0.163, 0.7651, 0.4289], ["F", "2a", 0.1715, 0.1, 0.4026], ["F", "2a", 0.1724, 0.4334, 0.9029], ["F", "2a", 0.1821, 0.0971, 0.9381], ["F", "2a", 0.2113, 0.426, 0.4464], ["F", "2a", 0.2105, 0.7563, 0.9095], ["F", "2a", 0.2778, 0.1921, 0.693], ["F", "2a", 0.2802, 0.859, 0.1949], ["F", "2a", 0.3328, 0.5476, 0.7091], ["F", "2a", 0.3452, 0.5064, 0.2108], ["F", "2a", 0.3773, 0.8714, 0.718], ["F", "2a", 0.3757, 0.2066, 0.2175], ["F", "2a", 0.4215, 0.9723, 0.4556], ["F", "2a", 0.4263, 0.9679, 0.0058], ["F", "2a", 0.4296, 0.3054, 0.9526], ["F", "2a", 0.4362, 0.6337, 0.4459], ["F", "2a", 0.4512, 0.2985, 0.5213], ["F", "2a", 0.4508, 0.6305, 0.0366]], "relaxed_in": "PBE0", "starting_structure": "a measured one from the Crystallography Open Database", "before_relaxation": {"space_group": "P2_1", "cell": {"a": 7.493, "b": 16.925, "c": 7.825, "beta": 105.04}, "sites": [["Sr", "2a", 0.1619, 0, 0.1651], ["Sr", "2a", 0.1635, 0.6701, 0.6649], ["Sr", "2a", 0.1692, 0.3342, 0.6655], ["Sr", "2a", 0.1836, 0.6773, 0.1689], ["Sr", "2a", 0.2084, 0.0159, 0.6802], ["Sr", "2a", 0.2217, 0.3509, 0.1805], ["Mg", "2a", 0.329, 0.8571, 0.4579], ["Mg", "2a", 0.3296, 0.8553, 0.9568], ["Mg", "2a", 0.3317, 0.1908, 0.9597], ["Mg", "2a", 0.3367, 0.1904, 0.4568], ["Mg", "2a", 0.3366, 0.5228, 0.4621], ["Mg", "2a", 0.3408, 0.523, 0.9577], ["F", "2a", 0.0934, 0.9186, 0.8749], ["F", "2a", 0.0952, 0.5835, 0.3906], ["F", "2a", 0.0993, 0.922, 0.4246], ["F", "2a", 0.1006, 0.2561, 0.9221], ["F", "2a", 0.1079, 0.2565, 0.3804], ["F", "2a", 0.1103, 0.5874, 0.9095], ["F", "2a", 0.1631, 0.7637, 0.4274], ["F", "2a", 0.1717, 0.0972, 0.4035], ["F", "2a", 0.1715, 0.4314, 0.9036], ["F", "2a", 0.1778, 0.0958, 0.9344], ["F", "2a", 0.2035, 0.4248, 0.4416], ["F", "2a", 0.2036, 0.7564, 0.9114], ["F", "2a", 0.2838, 0.1893, 0.6962], ["F", "2a", 0.2872, 0.8586, 0.1963], ["F", "2a", 0.3337, 0.5418, 0.7102], ["F", "2a", 0.3437, 0.5101, 0.2099], ["F", "2a", 0.3753, 0.867, 0.719], ["F", "2a", 0.3776, 0.2042, 0.2174], ["F", "2a", 0.4252, 0.97, 0.4613], ["F", "2a", 0.4286, 0.966, 0.0008], ["F", "2a", 0.4302, 0.3029, 0.9537], ["F", "2a", 0.4351, 0.6329, 0.4534], ["F", "2a", 0.4467, 0.297, 0.5192], ["F", "2a", 0.4481, 0.6293, 0.0251]]}}, "measured": ["Measured at 298 K: a = 7.493 Å, b = 16.925 Å, c = 7.825 Å and β = 105.04° (Ishizawa et al., Acta Crystallographica C, 2001; COD 2012071). The relaxed volume is 0.8% larger. In the measured cell, the relaxed fractional coordinates put every atom within 0.14 Å of its measured place."], "notes_on_the_results": {"notes": ["Relaxed SrMgF₄: space group P2_1, 72 atoms in the primitive cell, 13.41 Å³ per atom, 3.88 g/cm³", "Neighbours: Sr1 and Sr3 have 9 F at 2.39 to 2.74 Å. Sr2 has 7 F at 2.38 to 2.61 Å [1 more F at 3.14 Å]. Sr4 has 10 F (7 at 2.44 to 2.62 and 3 at 3.03 to 3.17 Å) [1 more F at 3.74 Å]. Sr5 has 10 F at 2.47 to 3.27 Å [2 more F at 3.43 to 3.51 Å]. Sr6 has 10 F at 2.43 to 2.91 Å. Mg1, Mg2, Mg3, Mg4, Mg5 and Mg6 have 6 F at 1.92 to 2.05 Å [MgF₆ octahedron, angles 77 to 102°]. F1, F2, F3, F4, F5, F6, F7, F8 and F9 have 1 Mg at 1.99 to 2.04 Å and 3 Sr at 2.45 to 2.69 Å. F10 has 1 Mg at 1.96 Å and 3 Sr (1 at 2.45, 1 at 2.47 and 1 at 3.03 Å). F11 and F12 have 1 Mg at 1.92 Å and 2 Sr at 2.38 to 2.44 Å. F13 and F14 have 2 Mg at 1.99 to 2.02 Å (156 to 159° apart) and 2 Sr (1 at 2.55 and 1 at 3.01 to 3.09 Å). F15, F18, F22 and F24 have 2 Mg at 1.95 to 2.00 Å (138 to 158° apart) and 1 Sr at 2.48 to 2.72 Å. F16 has 2 Mg at 1.99 and 2.00 Å (162° apart) and 3 Sr (1 at 2.72, 1 at 3.17 and 1 at 3.27 Å). F17, F19, F20, F21 and F23 have 2 Mg at 1.93 to 2.05 Å (135 to 156° apart) and 2 Sr at 2.63 to 2.91 Å. The shortest Sr–Mg distance is 3.33 Å, Mg–Mg 3.68 Å and Sr–Sr 3.89 Å.", "Formation energy: −3.881 eV per atom, from fcc Sr (space group Fm-3m), hcp Mg (space group P6_3/mmc) and F₂ molecules.", "Magnetism: no moments.", "r²SCAN had relaxed the crystal to 13.21 Å³ per atom.", "Band gap (PBE0): 9.81 eV, direct, at Γ. On this structure r²SCAN's gap is 7.68 eV, and direct."]}, "run_times": {"this_calculation": ["The learned potential PET-MAD, first guess at the structure, which DFT may not use (72 atoms): 14 s on 4 vCPUs (Intel Xeon).", "r²SCAN single point, 3 runs (72 atoms): from 52 s (12 k-points, spin-polarised) to 1.7 min (48 k-points) on 16 vCPUs, summing to 3.5 min.", "r²SCAN single point (72 atoms, 6 k-points): 36 s on 4 vCPUs (Intel Xeon).", "r²SCAN relaxation (72 atoms, 12 k-points, 4 steps): 42 s on 16 vCPUs (Intel Xeon).", "PBE0 relaxation (72 atoms, 6 k-points, 5 steps): 4.3 min on 32 vCPUs (AMD EPYC).", "r²SCAN single point with band energies, 2 runs (72 atoms, 12 k-points): 66 s (bands at 5 k-points) and 95 s (bands at 42 k-points) on 16 vCPUs.", "PBE0 single point (72 atoms, 6 k-points): 54 s on 32 vCPUs (Intel Xeon).", "Together these used 4.7 vCPU-hours."]}}